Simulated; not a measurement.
{"series": "Reduction of Ti(IV) with 1 × L, at a net charge of +3, to Ti(III), with no proton", "what_changes": "the ligand L", "about": "These values are gathered from the members' own records, and the series may have further members that aren't given here. A pair of members is compared in the methods that have both. The methods disagree on it if two put it in opposite orders, each by more than any stated margin, and it's otherwise too close to tell if one is within that margin. Signs are counted likewise. A percentage is null where the mean size is within the margin. Agreement between methods doesn't show that they're right.", "quantities": [{"quantity": "standard potential against the hydrogen electrode, in V, with 12 outer waters", "methods_and_checks": ["Single points in def2-TZVPD and SMD water, with any CCSD(T) in a local approximation (DLPNO) and near its basis limit, on B3LYP-D4's structures and vibrations of the lowest forms that a learned potential proposed, at 25 °C. Any CCSD(T) has ωB97M-V's outer waters. All methods share their arrangements, which scatter by about 6 kJ/mol a solute, so small differences between members may be chance. Against 76 potentials that were measured, or follow from measured constants, ωB97M-V's values with 12 outer waters were 0.20 V off on average (34% of their mean size), with a mean error of +0.12. The other methods' average misses were: PBE0-D3(BJ) 0.19, r²SCAN-D4 0.31, CCSD(T) 0.08 (on 12). Between like-charged cases that differ only in the ion or the ligand, the 104 changes were off by 35% of their measured mean size, and 96% of the 83 of 0.2 V or more had the right sign. Within one oxidation state, the 46 changes were off by 14% of their measured mean size, and 100% of the 35 of 0.2 V or more had the right sign. The check of ωB97M-V, whose marks were 0.3 V, 50% and 85%, was passed."], "members": [{"member": "chloride", "note": "[TiCl(H₂O)₅]³⁺ + e⁻ ⇌ [TiCl(H₂O)₅]²⁺.", "ωB97M-V": 0.88, "PBE0-D3(BJ)": 0.58, "r²SCAN-D4": -0.03}, {"member": "fluoride", "note": "[TiF(H₂O)₅]³⁺ + e⁻ ⇌ [TiF(H₂O)₅]²⁺.", "ωB97M-V": 0.95, "PBE0-D3(BJ)": 0.76, "r²SCAN-D4": 0.14}], "agreement": {"margin": 0.05, "all methods": {"on_each_member's_sign": {"agree": 1, "disagree": 0, "too_close_to_tell": 1}, "on_each_pair's_order": {"agree": 1, "disagree": 0}}, "PBE0-D3(BJ) against ωB97M-V": {"on_each_member's_sign": {"agree": 2, "disagree": 0}, "on_each_pair's_order": {"agree": 1, "disagree": 0}, "mean_difference": -0.245, "mean_absolute_difference_as_percent_of_the_mean_size": 26.8, "mean_absolute_difference_in_changes_between_members_as_percent_of_their_mean_size": 157.1}, "r²SCAN-D4 against ωB97M-V": {"on_each_member's_sign": {"agree": 1, "disagree": 0, "too_close_to_tell": 1}, "on_each_pair's_order": {"agree": 1, "disagree": 0}, "mean_difference": -0.86, "mean_absolute_difference_as_percent_of_the_mean_size": 94.0, "mean_absolute_difference_in_changes_between_members_as_percent_of_their_mean_size": 142.9}}}, {"quantity": "standard potential against the hydrogen electrode, in V, with no outer waters", "methods_and_checks": ["Single points in def2-TZVPD and SMD water, with any CCSD(T) in a local approximation (DLPNO) and near its basis limit, on B3LYP-D4's structures and vibrations of the lowest forms that a learned potential proposed, at 25 °C. Each species' form was chosen by ωB97M-V, allowing for outer waters, and so needn't be its lowest without them, or in another method. Against 76 potentials that were measured, or follow from measured constants, ωB97M-V's values with no outer waters were 0.47 V off on average (83% of their mean size), with a mean error of +0.43. The other methods' average misses were: PBE0-D3(BJ) 0.36, r²SCAN-D4 0.27, LC-ωPBE-D3(BJ) 0.44, CCSD(T) 0.29 (on 12). Between like-charged cases that differ only in the ion or the ligand, the 104 changes were off by 29% of their measured mean size, and 99% of the 83 of 0.2 V or more had the right sign. Within one oxidation state, the 46 changes were off by 18% of their measured mean size, and 100% of the 35 of 0.2 V or more had the right sign. The check of ωB97M-V, whose marks were 0.3 V, 50% and 85%, was missed."], "members": [{"member": "chloride", "note": "[TiCl(H₂O)₅]³⁺ + e⁻ ⇌ [TiCl(H₂O)₅]²⁺.", "ωB97M-V": 2.25, "PBE0-D3(BJ)": 1.92, "r²SCAN-D4": 1.41, "LC-ωPBE-D3(BJ)": 2.23}, {"member": "fluoride", "note": "[TiF(H₂O)₅]³⁺ + e⁻ ⇌ [TiF(H₂O)₅]²⁺.", "ωB97M-V": 2.02, "PBE0-D3(BJ)": 1.74, "r²SCAN-D4": 1.23, "LC-ωPBE-D3(BJ)": 1.97}], "agreement": {"margin": 0.05, "all methods": {"on_each_member's_sign": {"agree": 2, "disagree": 0}, "on_each_pair's_order": {"agree": 1, "disagree": 0}}, "PBE0-D3(BJ) against ωB97M-V": {"on_each_member's_sign": {"agree": 2, "disagree": 0}, "on_each_pair's_order": {"agree": 1, "disagree": 0}, "mean_difference": -0.305, "mean_absolute_difference_as_percent_of_the_mean_size": 14.3, "mean_absolute_difference_in_changes_between_members_as_percent_of_their_mean_size": 21.7}, "r²SCAN-D4 against ωB97M-V": {"on_each_member's_sign": {"agree": 2, "disagree": 0}, "on_each_pair's_order": {"agree": 1, "disagree": 0}, "mean_difference": -0.815, "mean_absolute_difference_as_percent_of_the_mean_size": 38.2, "mean_absolute_difference_in_changes_between_members_as_percent_of_their_mean_size": 21.7}, "LC-ωPBE-D3(BJ) against ωB97M-V": {"on_each_member's_sign": {"agree": 2, "disagree": 0}, "on_each_pair's_order": {"agree": 1, "disagree": 0}, "mean_difference": -0.035, "mean_absolute_difference_as_percent_of_the_mean_size": 1.6, "mean_absolute_difference_in_changes_between_members_as_percent_of_their_mean_size": 13.0}}}]}